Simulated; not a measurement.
{"material": "Ir(111) on GaN(10−10) (wurtzite structure)", "family": "metal films on covalent crystals", "design": {"metal": "Ir(111)", "substrate": "GaN(10-10)"}, "interface": "Ir(111) on GaN(10−10) (wurtzite structure)", "metal_structure": "fcc", "model": "A clean film on a clean face, at 0 K. It is strained to a common cell with at least six of its atoms to a layer, and never to a smaller one or a multiple of that, even where the two lattices match, so it usually meets the face at many different sites. The work of adhesion is the work to part them, or twice the metal's surface energy if that is less. The contact angle follows from it by the Young–Dupré equation.", "method": "r²SCAN+rVV10 with PAW at 450 eV, in the DFT code. The learned potential PET-MAD searched for the face's reconstruction and the film's placing, and DFT relaxed the lowest that it found, with the ceramic's lower half held and the film's outer layers rigid. There is no dipole correction. Each material's crystal and surface energy, and an insulator's band edges, were calculated once beforehand, and aren't among this design's timed runs.", "check_against_measurements": {"summary": "This method failed its check. The work of adhesion was compared with published wetting, mostly read at second hand. Nearly all is of liquid drops, whose works were divided by 0.78, the median ratio of the liquids' measured tensions to the calculated surface energies. On 27 pairs, changes were 0.65 J/m² off, where 0.45 was allowed and predicting none gives 0.61, and the values were 0.7 J/m² too high on average, perhaps because the measured faces were oxidised. Changes of metal on one crystal were 0.44 off, against 0.70, and changes of crystal 0.92, against 0.36. The angle was not scored, and the height and the barrier are unchecked. Only six of the listed crystals were compared, and no film of Sb, Bi or a compound.", "properties": {}}, "work_of_adhesion_J_per_m2": 2.32, "work_to_part_J_per_m2": 2.32, "work_to_part_before_sides_relax_J_per_m2": 3.24, "work_to_part_by_PET_MAD_J_per_m2": 1.88, "contact_angle_degrees": 102, "metal_surface_energy_J_per_m2": 2.91, "ceramic_surface_energy_mean_of_both_faces_J_per_m2": 2.07, "first_layer_above_highest_ceramic_atom_angstrom": 2.19, "first_layer_to_nearest_ceramic_atom": {"Ir–Ga": {"least_angstrom": 2.47, "mean_angstrom": 2.83}, "Ir–N": {"least_angstrom": 2.15, "mean_angstrom": 2.79}}, "in_the_top_angstrom_of_a_cell_of_the_bare_face": "2 N and 2 Ga", "area_angstrom2": 49.3, "film_principal_strains": [0.0145, -0.0461], "angle_as_laid_between_film_shortest_in_plane_bond_and_face_shortest_repeat_degrees": 28.5, "k_mesh": [5, 3, 1], "electron_barrier_with_HSE06_edges_eV": 1.66, "ceramic_HSE06_gap_on_its_mesh_eV": 3.25, "barrier_range_over_the_middle_atoms_eV": 0.49, "barrier_definition": "The bulk's HSE06 conduction edge, lined up on the electrostatic potential at the slab's middle atoms, less the slab's r²SCAN+rVV10 Fermi level. The range is the span of those atoms' line-ups. That span is between single sites of a thin, relaxed slab, and isn't the mean's error. In 173 test designs the innermost atoms alone moved the mean by at most about 0.25 eV.", "bulk_HSE06_and_r2SCAN_edges_seconds_on_16_CPUs": 12, "structure_relaxed_by_PET_MAD": {"cell_angstrom": [[0.0, 5.173, 0.0], [-9.529, 0.0, 0.0], [0.0, 0.0, 26.377]], "elements": ["Ga", "Ga", "Ga", "N", "N", "N", "Ga", "Ga", "Ga", "N", "N", "N", "Ga", "Ga", "Ga", "N", "N", "N", "Ga", "Ga", "Ga", "N", "N", "N", "Ga", "Ga", "Ga", "N", "N", "N", "Ga", "Ga", "Ga", "N", "N", "N", "Ir", "Ir", "Ir", "Ir", "Ir", "Ir", "Ir", "Ir", "Ir", "Ir", "Ir", "Ir", "Ir", "Ir", "Ir", "Ir", "Ir", "Ir", "Ir", "Ir", "Ir", "Ir", "Ir", "Ir", "Ir", "Ir", "Ir", "Ir", "Ir", "Ir", "Ir", "Ir"], "positions_angstrom": [[-6.354, 0.158, 5.717], [-3.177, 0.158, 5.717], [-0.001, 0.158, 5.717], [-6.354, 1.953, 5.5], [-3.178, 1.953, 5.5], [-0.002, 1.953, 5.5], [-4.766, 2.57, 6.298], [-1.59, 2.57, 6.298], [-7.942, 2.57, 6.298], [-4.765, 4.512, 6.34], [-1.589, 4.512, 6.34], [-7.942, 4.512, 6.34], [-4.764, 0.008, 8.232], [-1.588, 0.008, 8.232], [-7.941, 0.008, 8.232], [-4.764, 1.957, 8.232], [-1.588, 1.957, 8.232], [-7.941, 1.957, 8.232], [-6.352, 2.589, 9.14], [-3.176, 2.579, 9.104], [0.0, 2.578, 9.102], [-6.353, 4.552, 9.183], [-3.176, 4.525, 9.106], [-0.002, 4.524, 9.106], [-6.354, 5.221, 11.083], [-3.155, 5.158, 10.966], [-0.024, 5.154, 10.968], [-6.351, 1.997, 11.017], [-3.191, 1.915, 10.923], [0.015, 1.912, 10.919], [-4.734, 2.606, 11.91], [-1.585, 2.452, 11.825], [-7.968, 2.599, 11.902], [-4.708, 4.582, 11.926], [-1.591, 4.406, 11.81], [-8.003, 4.575, 11.929], [-1.571, 1.329, 14.262], [-8.609, -0.086, 13.913], [-6.363, 1.256, 14.292], [-4.108, -0.072, 13.912], [-1.606, 3.972, 13.89], [-8.728, 2.501, 14.291], [-6.346, 3.821, 14.358], [-3.959, 2.518, 14.3], [-2.41, 2.539, 16.479], [-9.589, 1.229, 16.469], [-7.217, 2.541, 16.5], [-4.792, 1.223, 16.464], [-2.443, -0.06, 16.379], [-9.614, 3.844, 16.409], [-7.208, -0.044, 16.487], [-4.788, 3.82, 16.49], [-3.25, 3.832, 18.663], [-0.868, 2.538, 18.663], [-8.014, 3.832, 18.663], [-5.632, 2.538, 18.663], [-3.25, 1.245, 18.663], [-0.868, -0.048, 18.663], [-8.014, 1.245, 18.663], [-5.632, -0.048, 18.663], [-1.662, 1.245, 20.876], [-8.808, -0.048, 20.876], [-6.426, 1.245, 20.876], [-4.044, -0.048, 20.876], [-1.662, 3.832, 20.876], [-8.808, 2.538, 20.876], [-6.426, 3.832, 20.876], [-4.044, 2.538, 20.876]]}, "structure_relaxed_by_DFT": {"cell_angstrom": [[0.0, 5.173, 0.0], [-9.529, 0.0, 0.0], [0.0, 0.0, 26.377]], "elements": ["Ga", "Ga", "Ga", "N", "N", "N", "Ga", "Ga", "Ga", "N", "N", "N", "Ga", "Ga", "Ga", "N", "N", "N", "Ga", "Ga", "Ga", "N", "N", "N", "Ga", "Ga", "Ga", "N", "N", "N", "Ga", "Ga", "Ga", "N", "N", "N", "Ir", "Ir", "Ir", "Ir", "Ir", "Ir", "Ir", "Ir", "Ir", "Ir", "Ir", "Ir", "Ir", "Ir", "Ir", "Ir", "Ir", "Ir", "Ir", "Ir", "Ir", "Ir", "Ir", "Ir", "Ir", "Ir", "Ir", "Ir", "Ir", "Ir", "Ir", "Ir"], "positions_angstrom": [[-6.354, 0.158, 5.717], [-3.177, 0.158, 5.717], [-0.001, 0.158, 5.717], [-6.354, 1.953, 5.5], [-3.178, 1.953, 5.5], [-0.002, 1.953, 5.5], [-4.766, 2.57, 6.298], [-1.59, 2.57, 6.298], [-7.942, 2.57, 6.298], [-4.765, 4.512, 6.34], [-1.589, 4.512, 6.34], [-7.942, 4.512, 6.34], [-4.764, 0.008, 8.232], [-1.588, 0.008, 8.232], [-7.941, 0.008, 8.232], [-4.764, 1.957, 8.232], [-1.588, 1.957, 8.232], [-7.941, 1.957, 8.232], [-6.352, 2.59, 9.126], [-3.175, 2.577, 9.097], [-0.002, 2.579, 9.094], [-6.353, 4.552, 9.18], [-3.174, 4.524, 9.109], [-0.002, 4.525, 9.11], [-6.353, 5.222, 11.074], [-3.154, 5.149, 10.975], [-0.026, 5.155, 10.974], [-6.351, 1.993, 10.996], [-3.188, 1.907, 10.909], [0.013, 1.913, 10.904], [-4.731, 2.607, 11.876], [-1.587, 2.451, 11.821], [-7.973, 2.613, 11.867], [-4.71, 4.578, 11.916], [-1.588, 4.394, 11.823], [-7.999, 4.587, 11.921], [-1.574, 1.319, 14.169], [-8.639, -0.084, 13.947], [-6.362, 1.248, 14.211], [-4.079, -0.083, 13.944], [-1.603, 3.947, 13.922], [-8.719, 2.498, 14.219], [-6.356, 3.825, 14.24], [-3.956, 2.504, 14.225], [-2.4, 2.543, 16.364], [-9.58, 1.217, 16.361], [-7.209, 2.537, 16.398], [-4.799, 1.228, 16.369], [-2.438, -0.05, 16.275], [-9.592, 3.829, 16.316], [-7.188, -0.051, 16.386], [-4.787, 3.816, 16.373], [-3.248, 3.827, 18.568], [-0.865, 2.534, 18.568], [-8.012, 3.827, 18.568], [-5.63, 2.534, 18.568], [-3.248, 1.24, 18.568], [-0.865, -0.053, 18.568], [-8.012, 1.24, 18.568], [-5.63, -0.053, 18.568], [-1.659, 1.24, 20.782], [-8.806, -0.053, 20.782], [-6.424, 1.24, 20.782], [-4.042, -0.053, 20.782], [-1.659, 3.827, 20.782], [-8.806, 2.534, 20.782], [-6.424, 3.827, 20.782], [-4.042, 2.534, 20.782]]}, "run_times": ["search of a film's placings with PET-MAD (68 atoms): 47 s on 16 vCPUs (AMD EPYC).", "r²SCAN+rVV10 relaxation of a slab, 5 runs (32 to 68 atoms): 29 to 345 s each on 16 vCPUs (AMD EPYC, Intel Xeon).", "r²SCAN+rVV10 levels of a slab (68 atoms): 46 s on 16 vCPUs (AMD EPYC)."]}